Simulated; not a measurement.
{"series": "Loss of NH2 from W(NH2)ₙCl₆₋ₙ as a radical, in the gas", "what_changes": "the number of NH2 ligands, n", "about": "These values are gathered from the members' own records, and the series may have further members that aren't given here. A pair of members is compared in the methods that have both. The methods disagree on it if two put it in opposite orders, each by more than any stated margin, and it's otherwise too close to tell if one is within that margin. Signs are counted likewise. A percentage is null where the mean size is within the margin. Agreement between methods doesn't show that they're right.", "quantities": [{"quantity": "the reaction's enthalpy at 298 K, in kJ/mol", "methods_and_checks": ["Single points, in Gaussian bases, on PBE0-D3(BJ) structures, with shared vibrational and spin–orbit terms. CCSD(T) is in a triple-zeta basis, with MP2's correction to quadruple zeta. A member may never have been made. The check that follows covers only the members that are marked as within it. On 30 measured transition metals' bond enthalpies (nearly all to F, Cl or methyl, and none of them to Zr or Hf), ωB97M-V is off by a mean of 18 kJ/mol (4.8%), and passes the marks that were set beforehand."], "members": [{"member": "WCl5(NH2)", "note": "WCl5 has a degenerate ground state, whose spin–orbit lowering (about 13 kJ/mol to first order) is treated only roughly, and may be missed in part or wholly. Every method shares that error.", "ωB97M-V": 205.3, "PBE0-D3(BJ)": 220.7, "r²SCAN-D4": 233.5, "ωB97M(2)": 231.7, "CCSD(T)": 226.4}, {"member": "WCl4(NH2)2", "note": "ωB97M-V's reaction energy is 28 kJ/mol below CCSD(T)'s 239 (both electronic), so the main value is unsure.", "ωB97M-V": 192.2, "PBE0-D3(BJ)": 203.7, "r²SCAN-D4": 215.2, "ωB97M(2)": 220.1, "CCSD(T)": 220.1}, {"member": "WCl3(NH2)3", "ωB97M-V": 195.6, "PBE0-D3(BJ)": 207.3, "r²SCAN-D4": 217.8, "ωB97M(2)": 223.2, "CCSD(T)": 220.2}, {"member": "WCl2(NH2)4", "ωB97M-V": 177.8, "PBE0-D3(BJ)": 188.6, "r²SCAN-D4": 201.2, "ωB97M(2)": 204.0, "CCSD(T)": 199.9}, {"member": "WCl(NH2)5", "ωB97M-V": 182.4, "PBE0-D3(BJ)": 193.5, "r²SCAN-D4": 206.3, "ωB97M(2)": 207.9, "CCSD(T)": 202.3}, {"member": "W(NH2)6", "ωB97M-V": 205.7, "PBE0-D3(BJ)": 214.0, "r²SCAN-D4": 226.2, "ωB97M(2)": 230.0, "CCSD(T)": 221.8}], "agreement": {"margin": 4.0, "all methods": {"on_each_member's_sign": {"agree": 6, "disagree": 0}, "on_each_pair's_order": {"agree": 10, "disagree": 0, "too_close_to_tell": 5}}, "PBE0-D3(BJ) against ωB97M-V": {"on_each_member's_sign": {"agree": 6, "disagree": 0}, "on_each_pair's_order": {"agree": 13, "disagree": 0, "too_close_to_tell": 2}, "mean_difference": 11.5, "mean_absolute_difference_as_percent_of_the_mean_size": 5.9, "mean_absolute_difference_in_changes_between_members_as_percent_of_their_mean_size": 18.2}, "r²SCAN-D4 against ωB97M-V": {"on_each_member's_sign": {"agree": 6, "disagree": 0}, "on_each_pair's_order": {"agree": 13, "disagree": 0, "too_close_to_tell": 2}, "mean_difference": 23.5, "mean_absolute_difference_as_percent_of_the_mean_size": 12.2, "mean_absolute_difference_in_changes_between_members_as_percent_of_their_mean_size": 20.8}, "ωB97M(2) against ωB97M-V": {"on_each_member's_sign": {"agree": 6, "disagree": 0}, "on_each_pair's_order": {"agree": 12, "disagree": 0, "too_close_to_tell": 3}, "mean_difference": 26.3, "mean_absolute_difference_as_percent_of_the_mean_size": 13.6, "mean_absolute_difference_in_changes_between_members_as_percent_of_their_mean_size": 11.6}, "CCSD(T) against ωB97M-V": {"on_each_member's_sign": {"agree": 6, "disagree": 0}, "on_each_pair's_order": {"agree": 10, "disagree": 0, "too_close_to_tell": 5}, "mean_difference": 22.0, "mean_absolute_difference_as_percent_of_the_mean_size": 11.4, "mean_absolute_difference_in_changes_between_members_as_percent_of_their_mean_size": 35.0}}}, {"quantity": "the length of the bond that breaks, in Å", "methods_and_checks": ["Relaxed in PBE0-D3(BJ), in the DFT code. On 33 measured gas-phase bond lengths, PBE0-D3(BJ) is off by a mean of 0.009 Å (0.5%), and passes the marks that were set beforehand."], "members": [{"member": "WCl5(NH2)", "PBE0-D3(BJ)": 1.937}, {"member": "WCl4(NH2)2", "PBE0-D3(BJ)": 1.957}, {"member": "WCl3(NH2)3", "PBE0-D3(BJ)": 1.935}, {"member": "WCl2(NH2)4", "PBE0-D3(BJ)": 1.976}, {"member": "WCl(NH2)5", "PBE0-D3(BJ)": 1.986}, {"member": "W(NH2)6", "PBE0-D3(BJ)": 1.988}]}]}